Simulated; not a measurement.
{"formula": "Ca3(BO3)2", "space_group": "R-3c", "property": "point defect", "of": {"defect": "Ca vacancy"}, "method": {"name": "HSE06 supercell at one k-point, with the atoms held where r²SCAN left them after a search in PBEsol, and corrected for its size", "program": "VASP 6.6.1, with our DFT code for the band gap and the permittivities, and pydefect 0.10.1 for the correction", "known_error": "This sort of defect wasn't checked systematically, but donors' levels deeper than 0.1 eV were 0.3 eV from measured ones on average, and anion vacancies' 0.5 eV; it binds localised holes less deeply than our study in r²SCAN, by up to 2 eV in the widest gaps."}, "notes": ["Charges from +2 to −2 were calculated, in a supercell of 88 atoms whose images lie 10.7 Å apart. There, at one mean-value k-point, away from Γ, VASP relaxed 34 defect structures with PBEsol, and then, with r²SCAN, the best at each charge that the defect held. A relaxation stops, often at its first step in the second functional, once it is predicted to gain under 4 meV more in the first or 8 meV in the second, and that gain is counted. One that runs out of steps may have up to 50 meV left. The size correction (after Kumagai and Oba) uses a static permittivity of 9.1 to 12.4 by axis.", "At a charge of 0 or above, the vacancy's holes can bond the anions around it in many ways. So further starting structures brought those anions together, or moved one towards the empty site. The most promising new structures, if any, were also relaxed in r²SCAN, and count where it finds them clearly lower. A still lower one isn't ruled out.", "Only the nearest neighbours are listed, so longer bonds may be left out.", "The remaining notes are on the crystal's structure and ground state.", "The gap in r²SCAN is typically 20 to 30% too narrow, by our tests."], "caution": "Some of these results are doubtful; see the notes after them.", "structure": {"cell": {"a": 8.624, "c": 11.773}, "sites": [["Ca", "18e", 0.3586, 0, 0.25], ["B", "12c", 0, 0, 0.1174], ["O", "36f", 0.0129, 0.1663, 0.385]], "relaxed_in": "r²SCAN", "starting_structure": "a measured one from the Crystallography Open Database"}, "values": {"host_band_gap_eV": 6.75, "stable_charges": null, "transition_levels": [{"charges": "+2/0", "above_valence_band_eV": null, "below_conduction_band_eV": null}, {"charges": "0/-2", "above_valence_band_eV": 1.16, "below_conduction_band_eV": 5.6}]}, "ground_state": {"method": "r²SCAN", "program": "our DFT code", "energy_above_hull_meV_per_atom": 0, "magnetic_order": "none"}, "notes_on_the_results": {"notes": ["VASP then ran HSE06 on five of the defect's structures and on the perfect cell, with the atoms held. Those are the states that were stable in r²SCAN or might become so, and the hybrid hasn't tested any other charge. The valence-band top is the perfect cell's highest level, moved by r²SCAN's step from its k-point to the true top, and the gap of 6.8 eV is HSE06's by our DFT code.", "As the Fermi level rises through the gap, the defect's charge seems to go from +2 to 0, then −2. (+2/0) isn't settled: at a charge of +1, its electron might trap itself in so polar a crystal, and no distortion that would trap it was calculated. Whatever that state's energy, the charges +2 and 0 cross 0.67 eV above the valence-band top and 6.08 eV below the conduction-band bottom. The charge of 0 may not be stable at all, since the state at a charge of +1 may lie lower. (0/−2) lies 1.16 eV above the valence-band top and 5.60 eV below the conduction-band bottom. It takes more than one electron at once, but there the charge −1 lies 0.03 eV higher, so near that a negative U isn't shown.", "Counting from the valence-band top, the study from r²SCAN's energies, in the same gap, has (+2/−1) unsettled at 0.47 eV; (−1/−2) at 1.93 eV. That study's energy at a charge of −1 isn't plain r²SCAN's, whose self-interaction tends to spread a carrier. The trapped hole's energy is taken from its orbital, as calculated in the same structure without that carrier.", "At a charge of −2, its 8 nearest O (at first 2.34 to 2.72 Å away) move by 0.1 to 0.3 Å outwards, and its 2 nearest B (at first 2.80 Å away) move about 0.05 Å outwards. At a charge of 0, one O atom nearby moves 1.0 Å, and then has 1 B at 1.47 Å and 1 O at 1.48 Å, while one other O atom moves 1.0 Å. At a charge of +2, one O atom nearby moves 2.3 Å, into the empty site, and then has 2 O at 1.48 Å, while one other O atom moves 1.5 Å towards the site.", "At a charge of +2, HSE06 leaves a force of 1.1 eV/Å, net of any in the perfect cell, on an atom, so that state might gain up to some tenths of an eV by relaxing. With self-interaction taken out, the study in r²SCAN traps a hole 1.93 eV from the valence-band top, at a charge of −1. Methods can differ by half an eV or more on such a carrier, even on one structure.", "HSE06 often makes so wide a gap too narrow, by a few tenths of an eV or, in the widest, by over 2 eV, so levels may lie further from one edge or both than is given, and one just inside the true gap may be missed.", "The remaining notes are on the crystal's structure and ground state.", "Learned potentials relaxed some other structures of this formula and put them higher, and DFT didn't calculate them, so one may still be lower."]}, "run_times": {"this_property": ["Our DFT code, r²SCAN single point (22 atoms, 50 k-points): 4 s on 4 vCPUs (AMD EPYC 9R45).", "Our DFT code, HSE06 single point with band energies (22 atoms, 3×3×3 k-mesh, bands at 1 k-point): 49 s on 16 vCPUs (AMD EPYC).", "Our DFT code, r²SCAN single point with band energies (22 atoms, 108 k-points, bands at 4 k-points): 10 s on 4 vCPUs (AMD EPYC).", "Our DFT code, r²SCAN DFPT Γ-point phonons, permittivity and Born charges with their ground state (22 atoms, 50 k-points, further k-points of its own for the field's response): 35 s on 16 vCPUs (AMD EPYC).", "pydefect, finite-size charge corrections, 33 runs: 2 to 4 s each on 4 vCPUs, summing to 80 s.", "Its runs, timed or not, include those on the perfect crystal, and the semilocal search for the defect's structures."]}}